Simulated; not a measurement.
{"formula": "Ti2Rh3In2", "space_group": "R-3m", "property": "orbital make-up of the electronic states", "method": {"name": "r²SCAN, with Löwdin's projections of the states", "program": "our DFT code", "known_error": "In our tests on 61 crystals, our DFT code and VASP agreed within 0.05 eV on a centre and 1 point on a share nine times in ten, but another choice of orbitals often changes a share by 10 to 60% of itself, and typically moves a centre by 0.1 eV, or by 0.3 for an early metal's d and 0.7 for a metal's p."}, "notes": ["Our DFT code projects the states on free atoms' orbitals, made orthogonal by Löwdin's method, and our own script averages over energy, so counts and shares are approximate.", "A shell's centre is the mean energy of the middle 80% of its filled states, over all its element's atoms, and its marks are the means around their 10% and 90% points. Its count includes its share of the bonds, so a formally empty shell has one too.", "Energies are from the Fermi level, and states are counted down to −12 eV, or −17 for Ti 3d, In 5s and In 5p. A shell may have gaps between its marks, so its centre is a mean and needn't be a level. Weight in a distant band can pull a mark far out, and the centre too.", "Densities of states are of both spins, and are converged to about 5%, except beside narrow peaks and in dips. Those at the Fermi level are averaged over about 0.1 eV, so beside a steep edge they take in its tail.", "The rest of the states lies in shells that aren't named, such as most elements' outer s, or in no orbital, as between the atoms. Most metals' empty p shells aren't projected on, so their neighbours' counts and shares take in part of that weight.", "These states are calculated without spin–orbit coupling, which would split In 5p."], "structure": {"cell": {"a": 4.388, "c": 21.528}, "sites": [["Ti", "6c", 0, 0, 0.3792], ["Rh", "3a", 0, 0, 0], ["Rh", "6c", 0, 0, 0.2616], ["In", "6c", 0, 0, 0.1294]], "relaxed_in": "r²SCAN", "starting_structure": "a calculated one from the Alexandria database"}, "values": {"filled_shells": {"Ti 3d": {"electrons_per_atom": 2.7, "centre_eV": -2.64, "lower_mark_eV": -4.7, "upper_mark_eV": -0.6}, "Rh 4d": {"electrons_per_atom": 8.3, "centre_eV": -3.14, "lower_mark_eV": -4.7, "upper_mark_eV": -1.6}, "In 5s": {"electrons_per_atom": 1.1, "centre_eV": -6.39, "lower_mark_eV": -8.6, "upper_mark_eV": -2.2}, "In 5p": {"electrons_per_atom": 2.2, "centre_eV": -3.3, "lower_mark_eV": -6.8, "upper_mark_eV": -0.7}}, "states_at_the_fermi_level_per_eV_per_atom": 0.37, "mean_states_per_eV_per_atom_in_ranges_from_the_fermi_level": {"−1.5 to 0 eV": 0.49, "−0.3 to 0 eV": 0.31, "0 to 0.3 eV": 0.36, "0 to 1.5 eV": 0.99}, "shares_at_the_fermi_level_percent": {"Ti 3d": 39, "Rh 4d": 24, "In 5p": 19, "In 5s": 3, "the rest": 16}, "states_at_the_fermi_level_per_eV_per_atom_of_its_element": {"Ti 3d": 0.5, "Rh 4d": 0.2, "In 5s": 0.041, "In 5p": 0.24}}, "ground_state": {"method": "r²SCAN", "program": "our DFT code", "energy_above_hull_meV_per_atom": 0, "magnetic_order": "none"}, "notes_on_the_results": {"notes": ["Within 1.5 eV of the Fermi level the density of states, per eV and atom and averaged over about 0.1 eV, is highest (1.96) at +1.35 eV. Within 1.5 eV of the Fermi level it is lowest (0.29) at −0.20 eV."]}, "run_times": {"this_property": ["Our DFT code, r²SCAN single point with density of states (7 atoms, 10×10×10 k-mesh, 18×18×18 k-mesh for the density of states): 33 s on 16 vCPUs (AMD EPYC)."]}}